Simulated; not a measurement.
{"material": "amorphous Ni₅₅P₂₃Ta₁₇W₅", "nominal_atomic_percent": {"Ni": 55.0, "P": 23.0, "Ta": 17.0, "W": 5.0}, "how_its_cells_were_made": "The learned potential PET-MAD-S 1.6 cooled 6 melts of about 100 atoms (starting temperature 2000 to 2200 K) at 22 to 24 K/ps, with its pressure corrected to DFT's, to 45% of their starting temperature, and then to 300 K in a few ps. VASP, in r²SCAN at one k-point, without spin, then relaxed each glass's atoms and volume at 0 K. So fast a quench leaves more disorder than a real glass has, and the composition may really crystallise or unmix.", "cell": "Number 1 of 6. One cell's values scatter about the glass's.", "atoms_in_the_cell": {"Ni": 55, "P": 23, "Ta": 17, "W": 5}, "structure": {"method": "A learned potential's quench, relaxed in r²SCAN by VASP.", "cubic_cell_side_angstrom": 10.767, "positions_angstrom": {"Ni": [[10.13, 10.18, 2.59], [7.44, 1.94, 2.08], [0.91, 9.24, 7.19], [6.04, 6.05, 0.02], [3.29, 7.73, 2.91], [3.91, 0.34, 0.1], [2.93, 3.68, 10.29], [4.66, 2.58, 6.51], [5.26, 0.12, 4.88], [8.98, 5.67, 10.57], [10.45, 7.39, 9.44], [2.43, 0.39, 8.01], [6.55, 1.14, 10.73], [6.27, 9.2, 3.29], [5.85, 9.42, 6.85], [3.48, 2.59, 1.72], [2.89, 0.83, 5.63], [7.53, 5.59, 6.47], [5.18, 5.95, 7.55], [9.55, 3.44, 9.6], [1.54, 2.86, 3.33], [10.14, 3.87, 1.19], [5.54, 7.99, 9.06], [1.27, 2.6, 5.82], [6.29, 0.61, 8.3], [0.83, 2.43, 10.5], [10.43, 7.83, 3.72], [9.48, 5.53, 8.18], [0.74, 7.34, 5.76], [1.31, 4.95, 5.14], [1.78, 7.13, 8.19], [5.42, 6.73, 3.38], [10.04, 9.76, 5.18], [5.92, 7.23, 5.6], [6.96, 1.72, 6.08], [4.15, 1.99, 8.84], [0.66, 0.79, 4.2], [4.26, 2.52, 4.01], [7.22, 5.35, 8.87], [0.2, 3.62, 7.69], [2.99, 8.96, 9.5], [1.24, 8.65, 1.9], [10.39, 5.33, 3.23], [7.7, 8.8, 5.3], [7.25, 7.21, 1.75], [3.36, 9.33, 6.43], [9.71, 5.2, 5.71], [8.29, 10.46, 9.58], [3.03, 0.65, 3.34], [8.16, 3.49, 4.64], [9.84, 2.01, 3.01], [9.29, 7.75, 7.0], [9.62, 1.56, 5.8], [1.62, 6.11, 1.43], [5.06, 4.24, 9.36]], "P": [[4.48, 0.45, 7.11], [0.62, 5.71, 7.18], [4.59, 8.7, 4.6], [1.96, 2.58, 8.55], [1.8, 0.12, 10.07], [3.23, 9.78, 1.93], [9.85, 9.3, 8.46], [1.49, 7.68, 10.6], [3.81, 7.69, 7.77], [10.42, 3.45, 4.56], [8.07, 1.81, 9.08], [3.15, 3.81, 5.43], [8.5, 8.67, 3.29], [6.12, 3.87, 7.51], [6.38, 2.29, 4.03], [1.62, 3.87, 1.33], [1.48, 6.67, 3.66], [0.8, 0.42, 6.31], [8.47, 5.19, 1.88], [4.91, 2.62, 0.14], [7.13, 7.62, 7.33], [6.19, 9.86, 9.93], [4.44, 6.24, 1.51]], "Ta": [[3.61, 6.32, 9.91], [8.27, 10.51, 6.97], [1.28, 0.75, 1.65], [5.14, 8.57, 0.91], [8.1, 0.37, 3.97], [0.71, 5.09, 9.87], [3.27, 4.88, 3.14], [7.29, 3.7, 0.02], [3.35, 6.64, 5.54], [9.31, 1.39, 0.61], [6.08, 4.26, 2.4], [7.98, 6.28, 4.08], [5.32, 0.64, 2.29], [1.79, 9.36, 4.37], [5.59, 4.67, 5.1], [10.54, 1.02, 8.58], [7.98, 7.8, 9.74]], "W": [[2.84, 4.62, 7.74], [9.72, 7.57, 1.33], [7.82, 9.73, 1.21], [10.52, 9.68, 10.76], [8.47, 3.34, 7.27]]}}, "density": {"method": "The volume that VASP's r²SCAN gave after the learned potential's quench.", "known_error": "Against 31 measured amorphous metals it was 3% high on average, and its root-mean-square error in a change was 9%.", "g_per_cm3": 10.6}, "resistivity": {"method": "Calculated by the Kubo–Greenwood formula, in r²SCAN without spin, by our plane-wave PAW DFT code, at 500 eV on a shifted 3×3×3 mesh. The formula's delta function is broadened to a half-width of 0.1 eV at 1/e of its height. The conductivity is averaged over the axes. The structure is VASP's relaxed one, with no thermal motion, so the temperature enters only by the Fermi function. Spin–orbit coupling, localisation beyond the cell, and a real sample's impurities, voids and surfaces are left out.", "known_error": "It narrowly missed our bar on 93 measured amorphous metals with under 40% of Mn, Fe and Co. It was about 10% low on average, and the root-mean-square error of the logarithm was 26% (32% among films), against 53% for one constant. By a split made afterwards, the 71 that are based on transition metals give 21% against 28%, with 83% of clearly different pairs in the right order, where our bar is 85%. All ten that measure over 300 µΩ cm came out at 0.4 to 0.7 of that. Only one of the 93 held nitrogen, and none was a boride or phosphide of an early transition metal.", "at_300_k_microohm_cm": 195.0, "at_other_broadenings_microohm_cm": {"0.05 eV": 204.0, "0.2 eV": 189.0, "0.4 eV": 178.0}, "notes_on_the_results": {"cautions": ["Among the checked alloys that were calculated at 100 to 200 µΩ cm, one constant did as well as this method (22%), so a small difference from another such alloy may not be real."]}}, "density_of_states": {"method": "Our sums over the same levels, in r²SCAN without spin, by our plane-wave PAW DFT code, each broadened by exp(−x²/s²) with s = 0.15 eV, and counting both spins.", "known_error": "It wasn't checked against measurements. A measured Sommerfeld coefficient is larger than the bare one, by the electrons' coupling to vibrations and spins.", "at_the_fermi_level_per_ev_and_atom": 0.58}, "run_times": ["r²SCAN ground state and Kubo–Greenwood sums in our DFT code (100 atoms): 261 s on 16 vCPUs (AMD EPYC)."]}